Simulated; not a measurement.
{"formula": "MgCuP", "space_group": "Pnma", "property": "relaxed structure and formation energy", "method": {"name": "r²SCAN", "program": "dft", "known_error": "On compounds other than oxides and halides in our tests, it missed measured formation enthalpies by 0.06 eV per atom and volumes by 1.6% on average. Its competing phases and elements may have used any of our builds. Put on one zero, their energies agreed within 0.13 meV per atom in nine of ten, but about one magnetic run in fifty ended in another state."}, "notes": ["A learned potential took the relaxation's first steps, and DFT finished it. No distortion of lower symmetry was looked for, except any that an order of spins or orbitals brings, so the crystal may be unstable against one.", "The hull is built from a list of measured and predicted phases of these elements, in the same method. Most of those were relaxed by a learned potential and then loosely by DFT, which in a few left the potential's cell as it was.", "In our tests the cohesive energies of 22 transition metals missed by 0.4 eV per atom on average, and a compound carries its elements' errors in proportion.", "The formation energy is relative to hcp Mg, fcc Cu and black P (measured enthalpies usually start from red P or else from white P, which lies higher).", "The relaxed crystal is itself among the listed phases, one from the Materials Project."], "caution": "Some of these results are doubtful; see the notes after them.", "values": {"formation_energy_eV_per_atom": -0.511, "energy_above_hull_meV_per_atom": 0, "cohesive_energy_eV_per_atom": 3.51, "band_gap_eV": 0.21, "gap_is_direct": false, "least_direct_gap_eV": 1.09, "density_g_per_cm3": 4.48, "volume_Å3_per_atom": 14.67, "magnetic_order": "none", "dimensions_of_bonding": 3, "is_polar": false, "nearest_neighbours_Å": {"Cu–P": 2.4, "Mg–P": 2.58}, "neighbours": {"Mg": "5 P (1 at 2.58, 2 at 2.69 and 2 at 2.75 Å) and 6 Cu at 2.77 to 3.14 Å", "Cu": "4 P (1 at 2.40, 2 at 2.44 and 1 at 2.45 Å), 2 Cu at 2.66 Å and 6 Mg at 2.77 to 3.14 Å [CuP₄ tetrahedron, angles 100 to 114°]", "P": "4 Cu (1 at 2.40, 2 at 2.44 and 1 at 2.45 Å) and 5 Mg (1 at 2.58, 2 at 2.69 and 2 at 2.75 Å)"}, "shortest_distances_of_other_pairs_Å": {"Mg–Mg": 3.22}, "lowest_mixture_of_other_formulas": [{"formula": "Mg3P2", "space_group": "Ia-3", "share_of_atoms": 0.556, "formation_energy_eV_per_atom": -0.824, "structure_is_from": "the Materials Project"}, {"formula": "Cu2P", "space_group": "Fm-3m", "share_of_atoms": 0.333, "formation_energy_eV_per_atom": -0.123, "structure_is_from": "Alexandria"}, {"formula": "Cu", "share_of_atoms": 0.111}], "energy_above_that_mixture_meV_per_atom": -13}, "structure": {"cell": {"a": 6.494, "b": 3.824, "c": 7.089}, "sites": [["Mg", "4c", 0.0311, 0.25, 0.1802], ["Cu", "4c", 0.1253, 0.25, 0.5615], ["P", "4c", 0.2537, 0.25, 0.8785]], "relaxed_in": "r²SCAN", "before_relaxation": {"source": "a calculated one from the Materials Project", "space_group": "Pnma", "cell": {"a": 6.495, "b": 3.824, "c": 7.07}, "sites": [["Mg", "4c", 0.031, 0.25, 0.1816], ["Cu", "4c", 0.1279, 0.25, 0.5623], ["P", "4c", 0.2543, 0.25, 0.8796]]}}, "notes_on_the_results": {"notes": ["With a gap as narrow as this crystal's, r²SCAN can put the wrong valley lowest, as it does in Ge.", "Through its 5 P, Mg shares edges with 6 Mg and 6 Cu, and corners with 8 Mg (Mg–P–Mg 135 to 140°) and 8 Cu. Through its 4 P, Cu shares edges with 6 Mg and 2 Cu, and corners with 8 Mg and 8 Cu (Cu–P–Cu 103 to 128°).", "Another structure of this formula, in space group Pnma too but with its atoms arranged differently, lies 8 meV per atom above the crystal.", "No moments survive from a start with parallel spins.", "The band gap is indirect, from Γ to a point near k = (0, 0.36, 0). The least direct gap lies at a point near k = (0, 0.28, 0). Here k is in the reciprocal axes of the conventional cell.", "In r²SCAN, a gap as narrow as this crystal's is often half the real one, or less."]}, "run_times": {"relaxation_and_ground_state": ["r²SCAN single point, 5 runs (12 atoms): from 7 s (72 k-points, light settings) to 13 s (256 k-points) on 4 vCPUs (AMD EPYC), summing to 51 s.", "r²SCAN relaxation (12 atoms, 108 k-points, 5 steps): 15 s on 4 vCPUs (AMD EPYC).", "r²SCAN single point with band energies (12 atoms, 128 k-points, bands at 138 k-points): 12 s on 16 vCPUs (AMD EPYC).", "r²SCAN single point with band energies, 2 runs (12 atoms, 128 k-points): 11 s (bands at 7 k-points) and 12 s (bands at 18 k-points) on 4 vCPUs (AMD EPYC).", "Together these used 9.1 vCPU-minutes."]}}